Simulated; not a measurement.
{"material": "amorphous Si₈₇Zr₁₃ oxynitride with 57% N", "nominal_atomic_percent": {"N": 34.7, "O": 26.18, "Si": 34.03, "Zr": 5.09}, "how_its_cells_were_made": "The learned potential PET-MAD-S 1.6 cooled 6 melts of about 98 atoms (starting temperature 3800 to 4100 K) at 83 to 91 K/ps, with its pressure corrected to DFT's, to 45% of their starting temperature, and then to 300 K in a few ps. VASP, in r²SCAN+rVV10 without spin, then relaxed each glass's atoms and volume at 0 K. Springs kept the hot anions from pairing. So fast a quench leaves more disorder than a real glass has, and the composition may really crystallise or unmix.", "cell": "Number 6 of 6. One cell's values scatter about the glass's.", "atoms_in_the_cell": {"N": 34, "O": 25, "Si": 33, "Zr": 5}, "structure": {"method": "A learned potential's quench, last relaxed in r²SCAN+rVV10 by our DFT code.", "cubic_cell_side_angstrom": 10.58, "positions_angstrom": {"N": [[3.33, 4.99, 0.27], [3.1, 3.05, 6.71], [3.95, 7.27, 9.54], [6.52, 2.55, 2.45], [9.79, 7.07, 1.77], [10.46, 2.14, 6.11], [1.1, 8.82, 3.11], [4.32, 2.44, 4.16], [8.11, 0.47, 1.63], [0.11, 9.95, 6.41], [1.78, 0.88, 7.98], [2.07, 0.65, 1.86], [2.55, 0.69, 5.6], [1.65, 7.63, 0.46], [10.22, 5.02, 6.77], [10.57, 9.77, 1.04], [6.05, 8.99, 9.16], [10.27, 0.58, 3.63], [3.53, 9.79, 10.41], [5.13, 9.82, 2.8], [5.51, 4.97, 2.11], [0.41, 7.43, 6.5], [8.48, 9.22, 3.98], [8.44, 0.09, 9.38], [4.16, 2.55, 1.47], [9.21, 6.86, 4.46], [5.06, 5.2, 5.84], [6.72, 7.36, 2.71], [3.25, 4.74, 3.01], [1.51, 2.83, 4.12], [4.07, 7.41, 1.71], [8.85, 3.07, 8.34], [2.71, 2.31, 9.83], [1.63, 6.15, 8.64]], "O": [[6.33, 6.16, 8.91], [9.87, 6.58, 9.75], [5.8, 0.74, 0.01], [4.46, 0.28, 8.08], [8.25, 5.11, 2.79], [1.48, 3.48, 1.43], [7.54, 2.53, 10.4], [8.32, 8.18, 7.85], [0.46, 5.15, 3.23], [7.69, 1.11, 4.34], [6.03, 3.31, 7.58], [0.91, 3.39, 8.29], [6.95, 7.24, 5.42], [2.41, 5.59, 6.14], [8.32, 8.48, 10.53], [7.65, 5.89, 0.51], [7.58, 5.07, 6.98], [3.9, 4.87, 8.26], [4.6, 7.58, 4.38], [10.06, 1.45, 10.47], [2.6, 9.06, 7.19], [9.23, 3.01, 3.72], [7.01, 3.56, 4.94], [0.63, 8.75, 8.91], [5.01, 7.59, 7.07]], "Si": [[7.76, 9.12, 9.06], [7.61, 2.63, 3.78], [4.81, 3.46, 2.77], [0.79, 10.44, 2.51], [0.9, 0.82, 6.47], [0.97, 8.81, 7.31], [2.28, 2.54, 8.22], [0.79, 7.24, 9.59], [3.12, 0.03, 7.18], [5.31, 6.91, 5.65], [3.64, 4.67, 6.67], [10.5, 2.21, 4.36], [8.51, 0.16, 3.32], [1.07, 5.93, 6.99], [6.94, 5.79, 2.05], [1.7, 4.09, 2.94], [3.36, 8.14, 0.31], [6.81, 1.56, 1.07], [2.94, 2.33, 5.11], [4.98, 10.29, 9.6], [3.16, 5.77, 9.37], [6.38, 4.2, 6.24], [8.78, 1.82, 9.44], [5.1, 8.18, 2.88], [7.74, 7.73, 4.01], [10.18, 3.42, 7.31], [9.22, 10.57, 0.4], [3.95, 5.68, 1.78], [2.93, 3.32, 0.61], [0.53, 8.17, 1.64], [5.38, 7.47, 8.66], [8.84, 7.0, 0.36], [9.65, 5.92, 3.08]], "Zr": [[3.97, 0.82, 2.73], [1.81, 0.47, 10.41], [8.85, 6.63, 6.59], [10.41, 8.77, 4.71], [7.09, 4.27, 8.93]]}}, "density": {"method": "The volume that VASP's r²SCAN+rVV10 gave after the learned potential's quench.", "known_error": "It was 4% from the measured density (root mean square) in 45 oxide glasses and dense films.", "g_per_cm3": 3.17}, "thermal_conductivity": {"method": "Calculated by the harmonic theory of Allen and Feldman, in r²SCAN+rVV10 without spin, by our plane-wave PAW DFT code. That relaxed the cell's atoms again at its volume, to 0.003 eV/Å, and found its force constants by perturbation theory, at 500 eV and Γ. They were interpolated to 4×4×4 wavevectors, with the long-ranged forces of the Born charges. A mode's diffusivity sums its couplings to the others by the heat flux, and we gave that sum's delta function a Gaussian's standard deviation of 1.7 meV, which is four spacings of the lower half of the modes. The modes have Bose–Einstein statistics, and the structure is frozen at every temperature. Anharmonicity, the long free paths of sound waves, any electrons' heat and a film's interfaces are left out.", "known_error": "It usually reads low, and it failed its check on films. For about 55 bulk oxide glasses at room temperature, it gave a median 0.8 of the measured value, and 0.65 to 1.1 for eight in ten. About a quarter of those were measured as diffusivities, which we multiplied by our own heat capacities. For 19 oxide and nitride films the median was 0.8 too, but that range was 0.5 to 1.6, and it predicted the changes between one laboratory's films no better than assuming none. In–Zn and In–Ga–Zn oxides read 0.45 to 0.75, and no oxide of Hf or Zr could be checked. Other temperatures are nearly unchecked, and the cold values can be much lower still, as Si₃N₄'s was at 100 K.", "at_300_k_w_per_m_k": 0.995, "along_x_y_and_z_at_300_k_w_per_m_k": [1.02, 0.98, 0.986], "by_temperature_w_per_m_k": {"100 K": 0.404, "150 K": 0.616, "200 K": 0.777, "250 K": 0.9, "300 K": 0.995, "400 K": 1.13, "500 K": 1.21, "600 K": 1.26}}, "dielectric_response": {"method": "Perturbation theory in r²SCAN+rVV10 by our DFT code, on a shifted 2×2×2 mesh, with the ions' part from the harmonic modes at Γ. One soft mode can dominate that part in a cell.", "known_error": "These weren't themselves checked against measurements. In 356 oxide cells both constants were a median 2% above those of a method in VASP, whose static constant erred by about 25% against measured oxides. That one was 1.6 to 1.8 times too high for five of nine films with much La or Zr, and only 0.4 to 0.6 of the four highest measured constants, those of Nb₂O₅, SrTa₂O₆, LaLuO₃ and a bismuth borate.", "electronic_dielectric_constant": 3.63, "static_dielectric_constant": 8.51, "mean_born_charges_e": {"N": -2.4, "O": -1.98, "Si": 3.31, "Zr": 4.34}}, "run_times": ["r²SCAN+rVV10 relaxation, perturbation theory with a field and Allen–Feldman sums in our DFT code (97 atoms): 397 s on 16 vCPUs (AMD EPYC)."]}